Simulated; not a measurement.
{"series": "S on the dangling bonds in a stack of Si₄O₅N₂ on Si(001)", "what_changes": "the site", "about": "These values are gathered from the members' own records, and the series may have further members that aren't given here. A pair of members is compared in the methods that have both. The methods disagree on it if two put it in opposite orders, each by more than any stated margin, and it's otherwise too close to tell if one is within that margin. Signs are counted likewise. A percentage is null where the mean size is within the margin. Agreement between methods doesn't show that they're right.", "quantities": [{"quantity": "the binding energy against the free atoms or radicals, in eV, with the Fermi level at mid-gap in Si", "methods_and_checks": ["Plane-wave PAW DFT, with waves that fade out about a cutoff of 510 eV and end at 561, the one k-point (¼, ¼, ¼) and 0.01 eV of Gaussian smearing. The meta-GGA r²SCAN and the screened hybrid HSE06 each relaxed all the atoms, at a fixed lattice. The learned potential PET-MAD proposed the forms. Each defect is in its lowest held charge, and a group such as OH is whole unless a note says otherwise. A layer's band edges are calculated apart, in the same functional on a k-mesh, and lined up by the potential at its inner atoms. They are the bulk material's, and lack a thin layer's confinement, though a monolayer's are those of the lone sheet. A crystal's have r²SCAN's shift from spin–orbit coupling, which nothing else has, and a glass's lie in the tails of its bands. Against 10 measured activation energies of H₂'s reaction with dangling bonds and of the H's loss, with zero-point terms, HSE06 was 0.35 eV off on average (16% of their size). That missed our marks, but beat predicting no change between like cases. The others' mean misses were: HISS 0.36 eV (17%), r²SCAN 0.39 eV (18%). At the Si and Ge of a channel, its barriers counted from H₂ in the gas were on average 0.33 eV too low (21%), and its energies to free an H atom 0.48 eV too high (18%). Some of the measured barriers count from H₂ dissolved in the oxide, which could move that first error by 0.1 eV (6%) either way. Those are all in Si, SiGe, SiC or SiO₂, and no other material's, passivant's or step's energy was checked. r²SCAN's anharmonic X–H stretches were on average 2.6% from 12 measured ones, some of them on free surfaces. That failed our check, as it did no better between like cases than predicting no change. Against 10 measured levels of dangling bonds at Si and SiC under SiO₂, HSE06 was 0.58 eV off on average (28% of the gap). That failed our check, as it did no better between like cases than predicting no change. On Si its +1/0 levels were on average 0.31 eV too low (28%), and its 0/−1 levels 0.13 eV too high (12%). On SiC those of a C adatom over a second-layer C, which may not be the measured centre, were 2.01 eV too high (62%). Against 46 measured levels of main-group defects in bulk crystals, placed in the middle of such stacks' channels, HSE06 gave a value for 43, and was 0.13 eV off on average (7% of the gap). That missed our marks, but beat predicting no change between like cases. Against 24 measured levels of transition metals placed likewise, HSE06 was 0.18 eV off on average (13% of the gap). That passed our check. Against 9 measured levels in insulators, which are less surely assigned, HSE06 gave a value for 7, and was 0.54 eV off on average (8% of the insulator's calculated gap), mostly too low. That missed our marks, but beat predicting no change between like cases. Against 36 measured valence offsets at insulators, HSE06 was 0.73 eV off on average (36% of their size), mostly too low. That missed our marks, but beat predicting no change between like cases. HSE06's isotropic hyperfine couplings were a median of 22% from 9 measured ones. That missed our marks, but beat predicting no change between like cases."], "members": [{"member": "a dangling bond on Si, backed by three Si (a centre of the Pb family), at H119, 0.9 Å into the Si from interface 1, Si(001) under Si₄O₅N₂", "note": "At mid-gap HSE06 has the charge 0 when bare, and +1 with the passivant. The stack was built round an H atom at this site, so a larger passivant may have less room than one that was there as the insulator grew. In HSE06 the passivant isn't only a cap, as it also bonds to other atoms: in charge +1, Si109 and Si180; in charge 0, Si104. Such a charge's energies aren't those of one bond. With the passivant: In r²SCAN charge 0 lies 1.05 eV lower, by its relaxation alone, once the defect has moved to a site nearby, which isn't counted here. With the passivant: In r²SCAN charge −1 lies 0.22 eV lower, by its relaxation alone, once the defect has moved to a site nearby, which isn't counted here. With the passivant: In HSE06 these atoms have left their sites in the clean stack, by up to 2.2 Å: in charge +1, O222. The energies and levels of such a charge include that rearrangement.", "HSE06": 3.49, "HISS": 3.51, "r²SCAN": 3.48}, {"member": "a dangling bond on Si, backed by three Si (a model of the Pb1 centre), at H122, 1.1 Å into the Si from interface 2, Si(001) under Si₄O₅N₂", "note": "At mid-gap HSE06 has the charge 0 when bare, and +1 with the passivant. The stack was built round an H atom at this site, so a larger passivant may have less room than one that was there as the insulator grew. In HSE06 the passivant isn't only a cap, as it also bonds to other atoms: in charge +1 and 0, Si10; in charge −1, Si4. Such a charge's energies aren't those of one bond.", "HSE06": 2.56, "HISS": 2.42, "r²SCAN": 2.76}, {"member": "a dangling bond on Si, backed by two N and one O, at H148, 4.1 Å into the amorphous Si₄O₅N₂ from interface 1, Si(001) under Si₄O₅N₂", "note": "At mid-gap HSE06 has the charge 0 when bare, and −1 with the passivant. The stack was built round an H atom at this site, so a larger passivant may have less room than one that was there as the insulator grew. In HSE06 the passivant isn't only a cap, as it also bonds to other atoms: in charge +1, Si118; in charge −1, Si155. Such a charge's energies aren't those of one bond. With the passivant: In HSE06's charge +1 the defect's rebonding has left Si112 short of a bond, about 6 Å away and 1.4 Å into the Si from interface 1, Si(001) under Si₄O₅N₂. A carrier on such an atom counts as staying at the defect, but the place given and the model of the images don't follow it there. ", "HSE06": 2.49, "HISS": 2.3, "r²SCAN": 2.72}, {"member": "a dangling bond on Si, backed by two N and one O, at H150, 1.9 Å into the amorphous Si₄O₅N₂ from interface 1, Si(001) under Si₄O₅N₂", "note": "At mid-gap HSE06 has the charge +1 when bare, and −1 with the passivant. The stack was built round an H atom at this site, so a larger passivant may have less room than one that was there as the insulator grew.", "HSE06": 2.94, "HISS": 2.82, "r²SCAN": 3.5}], "agreement": {"margin": 0.05, "all methods": {"on_each_member's_sign": {"agree": 4, "disagree": 0}, "on_each_pair's_order": {"agree": 4, "disagree": 0, "too_close_to_tell": 2}}, "HISS against HSE06": {"on_each_member's_sign": {"agree": 4, "disagree": 0}, "on_each_pair's_order": {"agree": 6, "disagree": 0}, "mean_difference": -0.108, "mean_absolute_difference_as_percent_of_the_mean_size": 4.1, "mean_absolute_difference_in_changes_between_members_as_percent_of_their_mean_size": 19.2}, "r²SCAN against HSE06": {"on_each_member's_sign": {"agree": 4, "disagree": 0}, "on_each_pair's_order": {"agree": 4, "disagree": 0, "too_close_to_tell": 2}, "mean_difference": 0.245, "mean_absolute_difference_as_percent_of_the_mean_size": 8.7, "mean_absolute_difference_in_changes_between_members_as_percent_of_their_mean_size": 51.5}}}, {"quantity": "the energy that passivation takes up, in eV, with atoms exchanged with their elements and the Fermi level at mid-gap in Si", "methods_and_checks": ["Plane-wave PAW DFT, with waves that fade out about a cutoff of 510 eV and end at 561, the one k-point (¼, ¼, ¼) and 0.01 eV of Gaussian smearing. The meta-GGA r²SCAN and the screened hybrid HSE06 each relaxed all the atoms, at a fixed lattice. The learned potential PET-MAD proposed the forms. Each defect is in its lowest held charge, and a group such as OH is whole unless a note says otherwise. A layer's band edges are calculated apart, in the same functional on a k-mesh, and lined up by the potential at its inner atoms. They are the bulk material's, and lack a thin layer's confinement, though a monolayer's are those of the lone sheet. A crystal's have r²SCAN's shift from spin–orbit coupling, which nothing else has, and a glass's lie in the tails of its bands. Against 10 measured activation energies of H₂'s reaction with dangling bonds and of the H's loss, with zero-point terms, HSE06 was 0.35 eV off on average (16% of their size). That missed our marks, but beat predicting no change between like cases. The others' mean misses were: HISS 0.36 eV (17%), r²SCAN 0.39 eV (18%). At the Si and Ge of a channel, its barriers counted from H₂ in the gas were on average 0.33 eV too low (21%), and its energies to free an H atom 0.48 eV too high (18%). Some of the measured barriers count from H₂ dissolved in the oxide, which could move that first error by 0.1 eV (6%) either way. Those are all in Si, SiGe, SiC or SiO₂, and no other material's, passivant's or step's energy was checked. r²SCAN's anharmonic X–H stretches were on average 2.6% from 12 measured ones, some of them on free surfaces. That failed our check, as it did no better between like cases than predicting no change. Against 10 measured levels of dangling bonds at Si and SiC under SiO₂, HSE06 was 0.58 eV off on average (28% of the gap). That failed our check, as it did no better between like cases than predicting no change. On Si its +1/0 levels were on average 0.31 eV too low (28%), and its 0/−1 levels 0.13 eV too high (12%). On SiC those of a C adatom over a second-layer C, which may not be the measured centre, were 2.01 eV too high (62%). Against 46 measured levels of main-group defects in bulk crystals, placed in the middle of such stacks' channels, HSE06 gave a value for 43, and was 0.13 eV off on average (7% of the gap). That missed our marks, but beat predicting no change between like cases. Against 24 measured levels of transition metals placed likewise, HSE06 was 0.18 eV off on average (13% of the gap). That passed our check. Against 9 measured levels in insulators, which are less surely assigned, HSE06 gave a value for 7, and was 0.54 eV off on average (8% of the insulator's calculated gap), mostly too low. That missed our marks, but beat predicting no change between like cases. Against 36 measured valence offsets at insulators, HSE06 was 0.73 eV off on average (36% of their size), mostly too low. That missed our marks, but beat predicting no change between like cases. HSE06's isotropic hyperfine couplings were a median of 22% from 9 measured ones. That missed our marks, but beat predicting no change between like cases."], "members": [{"member": "a dangling bond on Si, backed by three Si (a centre of the Pb family), at H119, 0.9 Å into the Si from interface 1, Si(001) under Si₄O₅N₂", "note": "At mid-gap HSE06 has the charge 0 when bare, and +1 with the passivant. The stack was built round an H atom at this site, so a larger passivant may have less room than one that was there as the insulator grew. In HSE06 the passivant isn't only a cap, as it also bonds to other atoms: in charge +1, Si109 and Si180; in charge 0, Si104. Such a charge's energies aren't those of one bond. With the passivant: In r²SCAN charge 0 lies 1.05 eV lower, by its relaxation alone, once the defect has moved to a site nearby, which isn't counted here. With the passivant: In r²SCAN charge −1 lies 0.22 eV lower, by its relaxation alone, once the defect has moved to a site nearby, which isn't counted here. With the passivant: In HSE06 these atoms have left their sites in the clean stack, by up to 2.2 Å: in charge +1, O222. The energies and levels of such a charge include that rearrangement.", "HSE06": -0.65, "HISS": -0.82, "r²SCAN": -0.53}, {"member": "a dangling bond on Si, backed by three Si (a model of the Pb1 centre), at H122, 1.1 Å into the Si from interface 2, Si(001) under Si₄O₅N₂", "note": "At mid-gap HSE06 has the charge 0 when bare, and +1 with the passivant. The stack was built round an H atom at this site, so a larger passivant may have less room than one that was there as the insulator grew. In HSE06 the passivant isn't only a cap, as it also bonds to other atoms: in charge +1 and 0, Si10; in charge −1, Si4. Such a charge's energies aren't those of one bond.", "HSE06": 0.29, "HISS": 0.27, "r²SCAN": 0.19}, {"member": "a dangling bond on Si, backed by two N and one O, at H148, 4.1 Å into the amorphous Si₄O₅N₂ from interface 1, Si(001) under Si₄O₅N₂", "note": "At mid-gap HSE06 has the charge 0 when bare, and −1 with the passivant. The stack was built round an H atom at this site, so a larger passivant may have less room than one that was there as the insulator grew. In HSE06 the passivant isn't only a cap, as it also bonds to other atoms: in charge +1, Si118; in charge −1, Si155. Such a charge's energies aren't those of one bond. With the passivant: In HSE06's charge +1 the defect's rebonding has left Si112 short of a bond, about 6 Å away and 1.4 Å into the Si from interface 1, Si(001) under Si₄O₅N₂. A carrier on such an atom counts as staying at the defect, but the place given and the model of the images don't follow it there. ", "HSE06": 0.35, "HISS": 0.39, "r²SCAN": 0.22}, {"member": "a dangling bond on Si, backed by two N and one O, at H150, 1.9 Å into the amorphous Si₄O₅N₂ from interface 1, Si(001) under Si₄O₅N₂", "note": "At mid-gap HSE06 has the charge +1 when bare, and −1 with the passivant. The stack was built round an H atom at this site, so a larger passivant may have less room than one that was there as the insulator grew.", "HSE06": -0.1, "HISS": -0.12, "r²SCAN": -0.55}], "agreement": {"margin": 0.05, "all methods": {"on_each_member's_sign": {"agree": 4, "disagree": 0}, "on_each_pair's_order": {"agree": 4, "disagree": 0, "too_close_to_tell": 2}}, "HISS against HSE06": {"on_each_member's_sign": {"agree": 4, "disagree": 0}, "on_each_pair's_order": {"agree": 6, "disagree": 0}, "mean_difference": -0.0425, "mean_absolute_difference_as_percent_of_the_mean_size": 18.0, "mean_absolute_difference_in_changes_between_members_as_percent_of_their_mean_size": 18.6}, "r²SCAN against HSE06": {"on_each_member's_sign": {"agree": 4, "disagree": 0}, "on_each_pair's_order": {"agree": 4, "disagree": 0, "too_close_to_tell": 2}, "mean_difference": -0.14, "mean_absolute_difference_as_percent_of_the_mean_size": 57.6, "mean_absolute_difference_in_changes_between_members_as_percent_of_their_mean_size": 51.3}}}, {"quantity": "the level +1/0 with the passivant, in eV over the valence edge of Si", "methods_and_checks": ["Plane-wave PAW DFT, with waves that fade out about a cutoff of 510 eV and end at 561, the one k-point (¼, ¼, ¼) and 0.01 eV of Gaussian smearing. The meta-GGA r²SCAN and the screened hybrid HSE06 each relaxed all the atoms, at a fixed lattice. The learned potential PET-MAD proposed the forms. Each defect is in its lowest held charge, and a group such as OH is whole unless a note says otherwise. A layer's band edges are calculated apart, in the same functional on a k-mesh, and lined up by the potential at its inner atoms. They are the bulk material's, and lack a thin layer's confinement, though a monolayer's are those of the lone sheet. A crystal's have r²SCAN's shift from spin–orbit coupling, which nothing else has, and a glass's lie in the tails of its bands. Against 10 measured activation energies of H₂'s reaction with dangling bonds and of the H's loss, with zero-point terms, HSE06 was 0.35 eV off on average (16% of their size). That missed our marks, but beat predicting no change between like cases. The others' mean misses were: HISS 0.36 eV (17%), r²SCAN 0.39 eV (18%). At the Si and Ge of a channel, its barriers counted from H₂ in the gas were on average 0.33 eV too low (21%), and its energies to free an H atom 0.48 eV too high (18%). Some of the measured barriers count from H₂ dissolved in the oxide, which could move that first error by 0.1 eV (6%) either way. Those are all in Si, SiGe, SiC or SiO₂, and no other material's, passivant's or step's energy was checked. r²SCAN's anharmonic X–H stretches were on average 2.6% from 12 measured ones, some of them on free surfaces. That failed our check, as it did no better between like cases than predicting no change. Against 10 measured levels of dangling bonds at Si and SiC under SiO₂, HSE06 was 0.58 eV off on average (28% of the gap). That failed our check, as it did no better between like cases than predicting no change. On Si its +1/0 levels were on average 0.31 eV too low (28%), and its 0/−1 levels 0.13 eV too high (12%). On SiC those of a C adatom over a second-layer C, which may not be the measured centre, were 2.01 eV too high (62%). Against 46 measured levels of main-group defects in bulk crystals, placed in the middle of such stacks' channels, HSE06 gave a value for 43, and was 0.13 eV off on average (7% of the gap). That missed our marks, but beat predicting no change between like cases. Against 24 measured levels of transition metals placed likewise, HSE06 was 0.18 eV off on average (13% of the gap). That passed our check. Against 9 measured levels in insulators, which are less surely assigned, HSE06 gave a value for 7, and was 0.54 eV off on average (8% of the insulator's calculated gap), mostly too low. That missed our marks, but beat predicting no change between like cases. Against 36 measured valence offsets at insulators, HSE06 was 0.73 eV off on average (36% of their size), mostly too low. That missed our marks, but beat predicting no change between like cases. HSE06's isotropic hyperfine couplings were a median of 22% from 9 measured ones. That missed our marks, but beat predicting no change between like cases."], "members": [{"member": "a dangling bond on Si, backed by three Si (a centre of the Pb family), at H119, 0.9 Å into the Si from interface 1, Si(001) under Si₄O₅N₂", "note": "In HSE06 these two charges are never the lowest together. The stack was built round an H atom at this site, so a larger passivant may have less room than one that was there as the insulator grew. In HSE06 the passivant isn't only a cap, as it also bonds to other atoms: in charge +1, Si109 and Si180; in charge 0, Si104. Such a charge's energies aren't those of one bond. With the passivant: In r²SCAN charge 0 lies 1.05 eV lower, by its relaxation alone, once the defect has moved to a site nearby, which isn't counted here. With the passivant: In r²SCAN charge −1 lies 0.22 eV lower, by its relaxation alone, once the defect has moved to a site nearby, which isn't counted here. With the passivant: In HSE06 these atoms have left their sites in the clean stack, by up to 2.2 Å: in charge +1, O222. The energies and levels of such a charge include that rearrangement.", "HSE06": 1.62, "HISS": 2.0, "TASK": 1.4, "r²SCAN": 1.26}, {"member": "a dangling bond on Si, backed by three Si (a model of the Pb1 centre), at H122, 1.1 Å into the Si from interface 2, Si(001) under Si₄O₅N₂", "note": "The stack was built round an H atom at this site, so a larger passivant may have less room than one that was there as the insulator grew. In HSE06 the passivant isn't only a cap, as it also bonds to other atoms: in charge +1 and 0, Si10; in charge −1, Si4. Such a charge's energies aren't those of one bond.", "HSE06": 0.59, "HISS": 0.74, "TASK": 0.33, "r²SCAN": 0.32}], "agreement": {"margin": 0.05, "HISS against HSE06": {"on_each_member's_sign": {"agree": 2, "disagree": 0}, "on_each_pair's_order": {"agree": 1, "disagree": 0}, "mean_difference": 0.265, "mean_absolute_difference_as_percent_of_the_mean_size": 24.0, "mean_absolute_difference_in_changes_between_members_as_percent_of_their_mean_size": 22.3}, "TASK against HSE06": {"on_each_member's_sign": {"agree": 2, "disagree": 0}, "on_each_pair's_order": {"agree": 1, "disagree": 0}, "mean_difference": -0.24, "mean_absolute_difference_as_percent_of_the_mean_size": 21.7, "mean_absolute_difference_in_changes_between_members_as_percent_of_their_mean_size": 3.9}, "r²SCAN against HSE06": {"on_each_member's_sign": {"agree": 2, "disagree": 0}, "on_each_pair's_order": {"agree": 1, "disagree": 0}, "mean_difference": -0.315, "mean_absolute_difference_as_percent_of_the_mean_size": 28.5, "mean_absolute_difference_in_changes_between_members_as_percent_of_their_mean_size": 8.7}}}, {"quantity": "the level +1/−1 with the passivant, in eV over the valence edge of Si", "methods_and_checks": ["Plane-wave PAW DFT, with waves that fade out about a cutoff of 510 eV and end at 561, the one k-point (¼, ¼, ¼) and 0.01 eV of Gaussian smearing. The meta-GGA r²SCAN and the screened hybrid HSE06 each relaxed all the atoms, at a fixed lattice. The learned potential PET-MAD proposed the forms. Each defect is in its lowest held charge, and a group such as OH is whole unless a note says otherwise. A layer's band edges are calculated apart, in the same functional on a k-mesh, and lined up by the potential at its inner atoms. They are the bulk material's, and lack a thin layer's confinement, though a monolayer's are those of the lone sheet. A crystal's have r²SCAN's shift from spin–orbit coupling, which nothing else has, and a glass's lie in the tails of its bands. Against 10 measured activation energies of H₂'s reaction with dangling bonds and of the H's loss, with zero-point terms, HSE06 was 0.35 eV off on average (16% of their size). That missed our marks, but beat predicting no change between like cases. The others' mean misses were: HISS 0.36 eV (17%), r²SCAN 0.39 eV (18%). At the Si and Ge of a channel, its barriers counted from H₂ in the gas were on average 0.33 eV too low (21%), and its energies to free an H atom 0.48 eV too high (18%). Some of the measured barriers count from H₂ dissolved in the oxide, which could move that first error by 0.1 eV (6%) either way. Those are all in Si, SiGe, SiC or SiO₂, and no other material's, passivant's or step's energy was checked. r²SCAN's anharmonic X–H stretches were on average 2.6% from 12 measured ones, some of them on free surfaces. That failed our check, as it did no better between like cases than predicting no change. Against 10 measured levels of dangling bonds at Si and SiC under SiO₂, HSE06 was 0.58 eV off on average (28% of the gap). That failed our check, as it did no better between like cases than predicting no change. On Si its +1/0 levels were on average 0.31 eV too low (28%), and its 0/−1 levels 0.13 eV too high (12%). On SiC those of a C adatom over a second-layer C, which may not be the measured centre, were 2.01 eV too high (62%). Against 46 measured levels of main-group defects in bulk crystals, placed in the middle of such stacks' channels, HSE06 gave a value for 43, and was 0.13 eV off on average (7% of the gap). That missed our marks, but beat predicting no change between like cases. Against 24 measured levels of transition metals placed likewise, HSE06 was 0.18 eV off on average (13% of the gap). That passed our check. Against 9 measured levels in insulators, which are less surely assigned, HSE06 gave a value for 7, and was 0.54 eV off on average (8% of the insulator's calculated gap), mostly too low. That missed our marks, but beat predicting no change between like cases. Against 36 measured valence offsets at insulators, HSE06 was 0.73 eV off on average (36% of their size), mostly too low. That missed our marks, but beat predicting no change between like cases. HSE06's isotropic hyperfine couplings were a median of 22% from 9 measured ones. That missed our marks, but beat predicting no change between like cases."], "members": [{"member": "a dangling bond on Si, backed by three Si (a centre of the Pb family), at H119, 0.9 Å into the Si from interface 1, Si(001) under Si₄O₅N₂", "note": "The stack was built round an H atom at this site, so a larger passivant may have less room than one that was there as the insulator grew. In HSE06 the passivant isn't only a cap, as it also bonds to other atoms: in charge +1, Si109 and Si180; in charge 0, Si104. Such a charge's energies aren't those of one bond. With the passivant: In r²SCAN charge 0 lies 1.05 eV lower, by its relaxation alone, once the defect has moved to a site nearby, which isn't counted here. With the passivant: In r²SCAN charge −1 lies 0.22 eV lower, by its relaxation alone, once the defect has moved to a site nearby, which isn't counted here. With the passivant: In HSE06 these atoms have left their sites in the clean stack, by up to 2.2 Å: in charge +1, O222. The energies and levels of such a charge include that rearrangement.", "HSE06": 0.96, "HISS": 1.26, "TASK": 0.77, "r²SCAN": 0.7}, {"member": "a dangling bond on Si, backed by two N and one O, at H148, 4.1 Å into the amorphous Si₄O₅N₂ from interface 1, Si(001) under Si₄O₅N₂", "note": "The stack was built round an H atom at this site, so a larger passivant may have less room than one that was there as the insulator grew. In HSE06 the passivant isn't only a cap, as it also bonds to other atoms: in charge +1, Si118; in charge −1, Si155. Such a charge's energies aren't those of one bond. With the passivant: In HSE06's charge +1 the defect's rebonding has left Si112 short of a bond, about 6 Å away and 1.4 Å into the Si from interface 1, Si(001) under Si₄O₅N₂. A carrier on such an atom counts as staying at the defect, but the place given and the model of the images don't follow it there. ", "HSE06": 0.26, "HISS": 0.46, "TASK": -0.03, "r²SCAN": -0.01}], "agreement": {"margin": 0.05, "HISS against HSE06": {"on_each_member's_sign": {"agree": 2, "disagree": 0}, "on_each_pair's_order": {"agree": 1, "disagree": 0}, "mean_difference": 0.25, "mean_absolute_difference_as_percent_of_the_mean_size": 41.0, "mean_absolute_difference_in_changes_between_members_as_percent_of_their_mean_size": 14.3}, "TASK against HSE06": {"on_each_member's_sign": {"agree": 1, "disagree": 0, "too_close_to_tell": 1}, "on_each_pair's_order": {"agree": 1, "disagree": 0}, "mean_difference": -0.24, "mean_absolute_difference_as_percent_of_the_mean_size": 39.3, "mean_absolute_difference_in_changes_between_members_as_percent_of_their_mean_size": 14.3}, "r²SCAN against HSE06": {"on_each_member's_sign": {"agree": 1, "disagree": 0, "too_close_to_tell": 1}, "on_each_pair's_order": {"agree": 1, "disagree": 0}, "mean_difference": -0.265, "mean_absolute_difference_as_percent_of_the_mean_size": 43.4, "mean_absolute_difference_in_changes_between_members_as_percent_of_their_mean_size": 1.4}}}, {"quantity": "the level 0/−1 with the passivant, in eV over the valence edge of Si", "methods_and_checks": ["Plane-wave PAW DFT, with waves that fade out about a cutoff of 510 eV and end at 561, the one k-point (¼, ¼, ¼) and 0.01 eV of Gaussian smearing. The meta-GGA r²SCAN and the screened hybrid HSE06 each relaxed all the atoms, at a fixed lattice. The learned potential PET-MAD proposed the forms. Each defect is in its lowest held charge, and a group such as OH is whole unless a note says otherwise. A layer's band edges are calculated apart, in the same functional on a k-mesh, and lined up by the potential at its inner atoms. They are the bulk material's, and lack a thin layer's confinement, though a monolayer's are those of the lone sheet. A crystal's have r²SCAN's shift from spin–orbit coupling, which nothing else has, and a glass's lie in the tails of its bands. Against 10 measured activation energies of H₂'s reaction with dangling bonds and of the H's loss, with zero-point terms, HSE06 was 0.35 eV off on average (16% of their size). That missed our marks, but beat predicting no change between like cases. The others' mean misses were: HISS 0.36 eV (17%), r²SCAN 0.39 eV (18%). At the Si and Ge of a channel, its barriers counted from H₂ in the gas were on average 0.33 eV too low (21%), and its energies to free an H atom 0.48 eV too high (18%). Some of the measured barriers count from H₂ dissolved in the oxide, which could move that first error by 0.1 eV (6%) either way. Those are all in Si, SiGe, SiC or SiO₂, and no other material's, passivant's or step's energy was checked. r²SCAN's anharmonic X–H stretches were on average 2.6% from 12 measured ones, some of them on free surfaces. That failed our check, as it did no better between like cases than predicting no change. Against 10 measured levels of dangling bonds at Si and SiC under SiO₂, HSE06 was 0.58 eV off on average (28% of the gap). That failed our check, as it did no better between like cases than predicting no change. On Si its +1/0 levels were on average 0.31 eV too low (28%), and its 0/−1 levels 0.13 eV too high (12%). On SiC those of a C adatom over a second-layer C, which may not be the measured centre, were 2.01 eV too high (62%). Against 46 measured levels of main-group defects in bulk crystals, placed in the middle of such stacks' channels, HSE06 gave a value for 43, and was 0.13 eV off on average (7% of the gap). That missed our marks, but beat predicting no change between like cases. Against 24 measured levels of transition metals placed likewise, HSE06 was 0.18 eV off on average (13% of the gap). That passed our check. Against 9 measured levels in insulators, which are less surely assigned, HSE06 gave a value for 7, and was 0.54 eV off on average (8% of the insulator's calculated gap), mostly too low. That missed our marks, but beat predicting no change between like cases. Against 36 measured valence offsets at insulators, HSE06 was 0.73 eV off on average (36% of their size), mostly too low. That missed our marks, but beat predicting no change between like cases. HSE06's isotropic hyperfine couplings were a median of 22% from 9 measured ones. That missed our marks, but beat predicting no change between like cases."], "members": [{"member": "a dangling bond on Si, backed by three Si (a centre of the Pb family), at H119, 0.9 Å into the Si from interface 1, Si(001) under Si₄O₅N₂", "note": "In HSE06 these two charges are never the lowest together. The stack was built round an H atom at this site, so a larger passivant may have less room than one that was there as the insulator grew. In HSE06 the passivant isn't only a cap, as it also bonds to other atoms: in charge +1, Si109 and Si180; in charge 0, Si104. Such a charge's energies aren't those of one bond. With the passivant: In r²SCAN charge 0 lies 1.05 eV lower, by its relaxation alone, once the defect has moved to a site nearby, which isn't counted here. With the passivant: In r²SCAN charge −1 lies 0.22 eV lower, by its relaxation alone, once the defect has moved to a site nearby, which isn't counted here. With the passivant: In HSE06 these atoms have left their sites in the clean stack, by up to 2.2 Å: in charge +1, O222. The energies and levels of such a charge include that rearrangement.", "HSE06": 0.3, "HISS": 0.51, "TASK": 0.14, "r²SCAN": 0.14}, {"member": "a dangling bond on Si, backed by three Si (a model of the Pb1 centre), at H122, 1.1 Å into the Si from interface 2, Si(001) under Si₄O₅N₂", "note": "The stack was built round an H atom at this site, so a larger passivant may have less room than one that was there as the insulator grew. In HSE06 the passivant isn't only a cap, as it also bonds to other atoms: in charge +1 and 0, Si10; in charge −1, Si4. Such a charge's energies aren't those of one bond.", "HSE06": 0.83, "HISS": 1.05, "TASK": 0.71, "r²SCAN": 0.6}, {"member": "a dangling bond on Si, backed by two N and one O, at H150, 1.9 Å into the amorphous Si₄O₅N₂ from interface 1, Si(001) under Si₄O₅N₂", "note": "The stack was built round an H atom at this site, so a larger passivant may have less room than one that was there as the insulator grew.", "HSE06": 0.46, "HISS": 0.72, "TASK": 0.02, "r²SCAN": 0.16}], "agreement": {"margin": 0.05, "HISS against HSE06": {"on_each_member's_sign": {"agree": 3, "disagree": 0}, "on_each_pair's_order": {"agree": 3, "disagree": 0}, "mean_difference": 0.23, "mean_absolute_difference_as_percent_of_the_mean_size": 43.4, "mean_absolute_difference_in_changes_between_members_as_percent_of_their_mean_size": 9.4}, "TASK against HSE06": {"on_each_member's_sign": {"agree": 2, "disagree": 0, "too_close_to_tell": 1}, "on_each_pair's_order": {"agree": 2, "disagree": 1}, "mean_difference": -0.24, "mean_absolute_difference_as_percent_of_the_mean_size": 45.3, "mean_absolute_difference_in_changes_between_members_as_percent_of_their_mean_size": 60.4}, "r²SCAN against HSE06": {"on_each_member's_sign": {"agree": 3, "disagree": 0}, "on_each_pair's_order": {"agree": 2, "disagree": 0, "too_close_to_tell": 1}, "mean_difference": -0.23, "mean_absolute_difference_as_percent_of_the_mean_size": 43.4, "mean_absolute_difference_in_changes_between_members_as_percent_of_their_mean_size": 26.4}}}]}